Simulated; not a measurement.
{"formula": "Cu2HfSe2S", "space_group": "C2/m", "property": "relaxed structure and formation energy", "method": {"name": "r²SCAN", "program": "dft", "known_error": "On compounds other than oxides and halides in our tests, it missed measured formation enthalpies by 0.06 eV per atom and volumes by 1.6% on average. Its competing phases and elements may have used any of our builds. Put on one zero, their energies agreed within 0.13 meV per atom in nine of ten, but about one magnetic run in fifty ended in another state."}, "notes": ["A learned potential took the relaxation's first steps, and DFT finished it. No distortion of lower symmetry was looked for, except any that an order of spins or orbitals brings, so the crystal may be unstable against one.", "The values with spin–orbit coupling rest on a further run, with no atom moved. All the others leave it out.", "The hull is built from a list of measured and predicted phases of these elements, in the same method. Most of those were relaxed by a learned potential and then loosely by DFT, which in a few left the potential's cell as it was.", "In our tests the cohesive energies of 22 transition metals missed by 0.4 eV per atom on average, and a compound carries its elements' errors in proportion.", "A label such as Cu1 counts that element's sites, in the structure's order.", "Our list of phases has no other structure of this formula, so none was compared.", "r²SCAN puts Cu's and Ag's filled d levels too high, so such a compound's gap is typically 0.6 to 1.1 eV too narrow, and can close."], "structure": {"cell": {"a": 18.798, "b": 3.821, "c": 6.794, "beta": 96.19}, "sites": [["Cu", "4i", 0.0409, 0, 0.167], ["Cu", "4i", 0.2911, 0, 0.5603], ["Hf", "4i", 0.3553, 0, 0.9532], ["Se", "4i", 0.2462, 0, 0.2152], ["Se", "4i", 0.4189, 0, 0.6376], ["S", "4i", 0.0852, 0, 0.8581]], "relaxed_in": "r²SCAN", "before_relaxation": {"source": "a calculated one from the Open Quantum Materials Database", "space_group": "C2/m", "cell": {"a": 18.8, "b": 3.823, "c": 6.82, "beta": 95.61}, "sites": [["Cu", "4i", 0.0401, 0, 0.1663], ["Cu", "4i", 0.2928, 0, 0.5563], ["Hf", "4i", 0.3557, 0, 0.9502], ["Se", "4i", 0.2458, 0, 0.2127], ["Se", "4i", 0.4211, 0, 0.6335], ["S", "4i", 0.0865, 0, 0.8563]]}}, "values": {"formation_energy_eV_per_atom": -0.914, "energy_above_hull_meV_per_atom": 5, "cohesive_energy_eV_per_atom": 4.61, "band_gap_eV": 0.82, "gap_is_direct": false, "least_direct_gap_eV": 0.9, "density_g_per_cm3": 6.79, "volume_Å3_per_atom": 20.21, "magnetic_order": "none", "formation_energy_with_spin_orbit_eV_per_atom": -0.912, "band_gap_with_spin_orbit_eV": 0.82, "least_direct_gap_with_spin_orbit_eV": 0.9, "dimensions_of_bonding": 3, "is_polar": false, "nearest_neighbours_Å": {"Cu–S": 2.34, "Cu–Se": 2.4, "Hf–S": 2.5}, "neighbours": {"Cu1": "2 S at 2.34 and 2.36 Å, 2 Se at 2.40 Å, 1 Cu at 2.60 Å and 2 Hf at 2.91 Å [CuS₂Se₂ tetrahedron, angles 105 to 113°]", "Cu2": "4 Se (1 at 2.40, 1 at 2.41 and 2 at 2.59 Å), 2 Cu at 2.54 Å and 1 Hf at 2.81 Å [CuSe₄ tetrahedron, angles 95 to 119°]", "Hf": "2 S at 2.50 Å, 4 Se (1 at 2.57, 2 at 2.85 and 1 at 2.86 Å) and 3 Cu (1 at 2.81 and 2 at 2.91 Å) [HfS₂Se₄ octahedron, uneven bonds, angles 76 to 102°]", "Se1": "3 Cu (1 at 2.41 and 2 at 2.59 Å) and 3 Hf (2 at 2.85 and 1 at 2.86 Å)", "Se2": "3 Cu at 2.40 Å and 1 Hf at 2.57 Å", "S": "2 Cu at 2.34 and 2.36 Å and 2 Hf at 2.50 Å"}, "shortest_distances_of_other_pairs_Å": {"Hf–Hf": 3.82}, "lowest_mixture_of_other_formulas": [{"formula": "Cu2HfSe3", "space_group": "C2/m", "share_of_atoms": 0.5, "formation_energy_eV_per_atom": -0.857, "structure_is_by_analogy": true}, {"formula": "HfS2", "space_group": "P-3m1", "share_of_atoms": 0.25, "formation_energy_eV_per_atom": -1.804, "structure_is_from": "the Materials Project"}, {"formula": "Cu3Se2", "space_group": "P-42_1m", "share_of_atoms": 0.208, "formation_energy_eV_per_atom": -0.191, "structure_is_from": "the Materials Project"}, {"formula": "Cu", "share_of_atoms": 0.042}], "energy_above_that_mixture_meV_per_atom": 5}, "notes_on_the_results": {"notes": ["Through its 2 Se and 2 S, Cu1 shares edges with 1 Cu and 2 Hf, and corners with 4 Cu (Cu–Se–Cu 105 to 112°) and 2 Hf. Through its 4 Se, Cu2 shares a face with 1 Hf, edges with 2 Cu, and corners with 4 Cu (Cu–Se–Cu 95 to 112°) and 7 Hf. Through its 4 Se and 2 S, Hf shares a face with 1 Cu, edges with 2 Cu and 4 Hf, and corners with 9 Cu.", "The formation energy is relative to fcc Cu, hcp Hf, trigonal Se and orthorhombic S₈.", "No moments survive from a start with parallel spins.", "The band gap is indirect, from the zone-boundary point k = (1, 0, 0) to the zone-boundary point k = (0, 0, 0.5). The least direct gap lies at the zone-boundary point k = (0, 0, 0.5). Here k is in the reciprocal axes of the conventional cell."]}, "run_times": {"relaxation_and_ground_state": ["The learned potential PET-MAD, first guess at the structure, which DFT may not use (12 atoms): 12 s on 4 vCPUs (AMD EPYC).", "r²SCAN single point, 3 runs (12 atoms): from 17 s (60 k-points) to 27 s (160 k-points) on 4 vCPUs (AMD EPYC), summing to 65 s.", "r²SCAN relaxation (12 atoms, 100 k-points, 6 steps): 18 s on 16 vCPUs (AMD EPYC).", "r²SCAN single point with band energies (12 atoms, 135 k-points, bands at 138 k-points): 17 s on 16 vCPUs (AMD EPYC).", "r²SCAN single point with band energies (12 atoms, 135 k-points, bands at 10 k-points): 24 s on 4 vCPUs (AMD EPYC).", "r²SCAN+SOC single point with band energies (12 atoms, 60 k-points, bands at 10 k-points): 22 s on 16 vCPUs (AMD EPYC).", "Together these used 22 vCPU-minutes."]}}